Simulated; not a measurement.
{"formula": "CaPb", "space_group": "P4/mmm", "property": "plasma frequency and Fermi velocity", "method": {"name": "r²SCAN", "program": "The DFT code and BoltzTraP2 26.3.1", "known_error": "In our tests on 28 metals, its plasma frequencies missed the measured ones by 13% in the median and were mostly too high, most of all in the magnets Fe and FeSn, at 1.7 and 2.6 times the measured."}, "notes": ["BoltzTraP2 interpolated the bands from 305 irreducible k-points. The sums over the Fermi surface are at 300 K, without spin–orbit coupling. The plasma frequency is Drude's, unscreened. All electrons are taken to have one mean free path λ, which isn't calculated. Correlations that make electrons heavier are left out."], "values": {"plasma_frequency_eV": 6.28, "rms_fermi_velocity_1e5_m_per_s": 11.6, "resistivity_times_mean_free_path_1e-16_ohm_m2": 15.4, "lowest_plasma_frequency_eV": 3.29, "highest_plasma_frequency_eV": 7.33, "resistivity_times_mean_free_path_along_best_axis_1e-16_ohm_m2": 11.7, "resistivity_times_mean_free_path_along_worst_axis_1e-16_ohm_m2": 40.0}, "structure": {"cell": {"a": 3.578, "c": 4.596}, "sites": [["Ca", "1a", 0, 0, 0], ["Pb", "1d", 0.5, 0.5, 0.5]], "relaxed_in": "r²SCAN", "starting_structure": "a calculated one from the Materials Project"}, "ground_state": {"method": "r²SCAN", "program": "dft", "energy_above_hull_meV_per_atom": 0, "magnetic_order": "none"}, "notes_on_the_results": {"notes": ["The plasma frequency is 7.33 eV in the ab plane and 3.29 along c, with a root mean square of 6.28. On their own k-mesh, these sums have 0.33 states per eV and atom at the Fermi level.", "The resistivity times λ is 11.7 × 10⁻¹⁶ Ω m² in the ab plane and 40.0 along c, with a harmonic mean of 15.4."]}, "run_times": {"this_property": ["r²SCAN single point with band energies, 3 runs (2 atoms, 720 k-points): from 7 s (bands at 120 k-points) to 10 s (bands at 320 k-points) on 4 vCPUs (AMD EPYC), summing to 25 s.", "BoltzTraP2, band interpolation and Boltzmann transport, 2 runs (2 atoms, 3 bands): 9 s (120 irreducible k-points) and 10 s (305 irreducible k-points) on 4 vCPUs (AMD EPYC).", "Together these used 2.9 vCPU-minutes."]}}